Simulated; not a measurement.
{"formula": "SrAgSb", "space_group": "P2_1/m", "property": "electric field gradients and quadrupole couplings", "method": {"name": "r²SCAN+rVV10", "program": "dft", "known_error": "In our tests on 74 crystals, 83 quadrupole couplings of various elements lay typically 10% from the measured ones, and within 25% four times in five, though small ones can be far off."}, "notes": ["The gradients are for atoms at rest. Vzz is the tensor's principal value of largest size. A coupling is the size of eQVzz/h, for the isotope's tabulated quadrupole moment Q (Stone, IAEA, INDC(NDS)-0833, 2021). A site's number counts its element's sites in the structure's order.", "Spin–orbit coupling is left out, which can move the gradients at and beside Sb. In our tests it moved some heavy elements' by next to nothing, and Bi's in Bi₂Se₃ by over half.", "The remaining notes are on the crystal's structure and ground state.", "The ground state's band edges weren't searched for again with spin–orbit coupling, so its gap with that may be too wide. The ground state's two gaps alone don't show whether spin–orbit coupling has inverted the bands.", "With spin–orbit coupling a gap in r²SCAN+rVV10 is usually too narrow, unless the bands are inverted, so it needn't be nearer the real one than the gap without."], "caution": "Some of these results are doubtful; see the notes after them.", "values": {"sites": {"Sr1": {"Vzz_1e21_V_per_m2": 1.42, "asymmetry": 0.77, "isotope": "87Sr", "quadrupole_coupling_size_MHz": 10.5, "highest_NQR_line_MHz": 1.66}, "Sr2": {"Vzz_1e21_V_per_m2": 3.09, "asymmetry": 0.18, "isotope": "87Sr", "quadrupole_coupling_size_MHz": 22.8, "highest_NQR_line_MHz": 3.79}, "Sr3": {"Vzz_1e21_V_per_m2": 3.43, "asymmetry": 0.0, "isotope": "87Sr", "quadrupole_coupling_size_MHz": 25.3, "highest_NQR_line_MHz": 4.21}, "Ag1": {"Vzz_1e21_V_per_m2": -2.52, "asymmetry": 0.14}, "Ag2": {"Vzz_1e21_V_per_m2": 3.94, "asymmetry": 0.55}, "Ag3": {"Vzz_1e21_V_per_m2": 1.32, "asymmetry": 0.98}, "Sb1": {"Vzz_1e21_V_per_m2": -18.6, "asymmetry": 0.06, "Vzz_axis": "at 76° to its shortest bond (to Ag)", "isotope": "121Sb", "quadrupole_coupling_size_MHz": 244, "highest_NQR_line_MHz": 73.2}, "Sb2": {"Vzz_1e21_V_per_m2": -19.8, "asymmetry": 0.2, "Vzz_axis": "along b", "isotope": "121Sb", "quadrupole_coupling_size_MHz": 261, "highest_NQR_line_MHz": 77.5}, "Sb3": {"Vzz_1e21_V_per_m2": -13.0, "asymmetry": 0.98, "isotope": "121Sb", "quadrupole_coupling_size_MHz": 170, "highest_NQR_line_MHz": 45.2}}}, "structure": {"cell": {"a": 7.74, "b": 4.768, "c": 13.106, "beta": 89.83}, "sites": [["Sr", "2e", 0.003, 0.25, 0.1915], ["Sr", "2e", 0.5049, 0.25, 0.1305], ["Sr", "2e", 0.6706, 0.25, 0.4275], ["Ag", "2e", 0.0071, 0.25, 0.5959], ["Ag", "2e", 0.1706, 0.25, 0.9527], ["Ag", "2e", 0.6673, 0.25, 0.7111], ["Sb", "2e", 0.2297, 0.25, 0.4033], ["Sb", "2e", 0.2827, 0.25, 0.7448], ["Sb", "2e", 0.7762, 0.25, 0.9305]], "relaxed_in": "r²SCAN+rVV10", "starting_structure": "a calculated one from the Alexandria database"}, "ground_state": {"method": "r²SCAN+rVV10", "program": "dft", "energy_above_hull_meV_per_atom": 44, "magnetic_order": "none"}, "notes_on_the_results": {"notes": ["By Löwdin's projections, Sb1's p orbital along the axis of Vzz holds 1.42 electrons, and the two across it 1.32 each on average; Sb2's p orbital along the axis of Vzz holds 1.41 electrons, and the two across it 1.29 each on average; Sb3's p orbital along the axis of Vzz holds 1.41 electrons, and the two across it 1.32 each on average. These counts move charge from anions to cations, so they compare only between sites with like neighbours, and to about 0.03 electron. In our tests an imbalance of under 0.2 electron followed the gradient poorly.", "Where the asymmetry is near 1, Vzz's sign and axis say little.", "The remaining notes are on the crystal's structure and ground state.", "The crystal lies 44 meV per atom above another structure of this formula, one built by analogy with a form of CaAgSb, in space group P6_3/mmc.", "In r²SCAN+rVV10, a gap as narrow as this crystal's is often half the real one, or less."]}, "run_times": {"this_property": ["r²SCAN+rVV10 single point with electric field gradients (18 atoms, 96 k-points): 28 s on 16 vCPUs (Intel Xeon).", "r²SCAN+rVV10 single point (18 atoms, 96 k-points): 30 s on 16 vCPUs (Intel Xeon).", "Together these used 15 vCPU-minutes."]}}